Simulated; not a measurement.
{"material": "amorphous Tm₀.₈Ta₀.₂O₁.₇ on 4H-SiC", "family": "amorphous insulators on GaN and silicon carbide", "design": {"channel": "4H-SiC", "host": "Tm", "guest": "Ta", "share": 0.2, "nitrogen": 0}, "what": "one periodic stack of amorphous Tm₀.₈Ta₀.₂O₁.₇ and 4H-SiC(0001), with two interfaces", "formula": "Ta7Tm27C120H24O70Si120", "method": "Quenched from the melt with the learned potential PET-MAD, and partly relaxed in r²SCAN (our DFT code) with the channel's inner planes held. The barriers use this stack's line-up, HSE06 edges for the channel, and dielectric-dependent PBE0 edges for the vibrating glass. The channel is two mirrored halves, whose backs are capped with hydrogen and face each other across a gap.", "check_against_measurements": {"summary": "Barriers for holes were compared with 18 photoemission values from three groups, mostly of simple oxides on GaN. A change of insulator within one group's values was 0.63 eV off, against 1.03 eV for predicting no change, but among the metal oxides alone it was hardly better than predicting no change. Barriers for electrons failed the same check (1.6 eV off, no better than no change), and oxynitrides, the interface's own dipole and the other properties are unchecked.", "properties": {"barrier for holes": {"bar": "missed, with an error in a change of 0.63 eV, where 0.5 was allowed and predicting no change gives 1.03", "least_change_taken_as_resolved": "0.65 eV"}}, "failed": {"barrier for electrons": "an error in a change of 1.63 eV, against a bar of 0.50 and 1.60 for predicting no change"}}, "known_limit": "Against 12 measured cases on GaN and SiC, ten of this method's conduction edges were within about 0.8 eV, as often high as low. MgO's was about 3 eV too low, and that of an oxide of Al and Ti 1.5 eV too high. So a change in the barrier for electrons between insulators was no better than predicting none. Where our DFT code holds a lanthanide's 4f shell in the core, it uses pslibrary's PAW files with an added f projector. That projector was set by agreement with VASP, so a repeat in VASP isn't wholly independent.", "caveats": ["The learned potential treated Tm as Lu. DFT has Tm with its 4f shell in the core, so the edges leave out any 4f levels.", "By our own rule, a cell is partly crystallised if its cations' strongest Bragg peak is over half a perfect crystal's. Glassy ones have 0.15 to 0.4 of it, and some lie between.", "The hybrid's gaps of these glasses can miss those of real films by about 2 eV either way. Silica's is 9.9 eV against a measured 8.9 (Afanas'ev and Stesmans, 2000), and MgO's barriers on GaN are 2.3 eV for holes and 0.1 for electrons, against a measured 1.2 and 2.8 (Supardan and colleagues, 2019)."], "quench_ps": 13.8, "partly_crystallised": false, "strongest_bragg_peak_of_the_cations": 0.367, "barriers_ev": {"electrons": 0.24, "holes": 2.473}, "r2scan_gap_at_one_k_point_ev": 2.404, "largest_force_left_ev_angstrom": 0.056, "structure_from_learned_potential": {"lattice_angstrom": [[9.228, 5.328, 0.0], [-9.228, 5.328, 0.0], [0.0, 0.0, 44.326]], "sites_fractional": [["Si", 0.9985, 0.5004, 0.6172], ["Si", 0.1679, 0.8343, 0.6182], ["Si", 0.9997, 0.9986, 0.6198], ["Si", 0.1683, 0.3395, 0.6179], ["Si", 0.336, 0.6712, 0.6187], ["Si", 0.3334, 0.1693, 0.6192], ["Si", 0.4981, 0.5017, 0.6189], ["Si", 0.6682, 0.8372, 0.6167], ["Si", 0.4983, 0.0017, 0.6176], ["Si", 0.6661, 0.3348, 0.6204], ["Si", 0.8285, 0.6648, 0.6177], ["Si", 0.8339, 0.1674, 0.6194], ["C", 0.1671, 0.668, 0.6041], ["C", 0.3322, 0.0024, 0.6041], ["C", 0.166, 0.1683, 0.6054], ["C", 0.3342, 0.5034, 0.6039], ["C", 0.5007, 0.8367, 0.6036], ["C", 0.4998, 0.3349, 0.6051], ["C", 0.6642, 0.6673, 0.6037], ["C", 0.8366, 0.0032, 0.6043], ["C", 0.6675, 0.1686, 0.6051], ["C", 0.8311, 0.4999, 0.6041], ["C", 0.999, 0.8327, 0.6048], ["C", 0.9988, 0.3332, 0.604], ["Si", 0.1668, 0.667, 0.5615], ["Si", 0.3331, 0.0006, 0.5615], ["Si", 0.1664, 0.1668, 0.562], ["Si", 0.3336, 0.5006, 0.5615], ["Si", 0.4999, 0.8338, 0.5612], ["Si", 0.5, 0.3335, 0.562], ["Si", 0.6659, 0.6664, 0.5613], ["Si", 0.8344, 0.0011, 0.5616], ["Si", 0.6671, 0.1672, 0.5619], ["Si", 0.8325, 0.4997, 0.5615], ["Si", 0.9998, 0.8333, 0.5618], ["Si", 0.9995, 0.3328, 0.5614], ["C", 0.1667, 0.5, 0.5474], ["C", 0.3333, 0.8333, 0.5474], ["C", 0.1667, 1.0, 0.5474], ["C", 0.3333, 0.3333, 0.5474], ["C", 0.5, 0.6667, 0.5474], ["C", 0.5, 0.1667, 0.5474], ["C", 0.6667, 0.5, 0.5474], ["C", 0.8333, 0.8333, 0.5474], ["C", 0.6667, 1.0, 0.5474], ["C", 0.8333, 0.3333, 0.5474], ["C", 0.0, 0.6667, 0.5474], ["C", 0.0, 0.1667, 0.5474], ["Si", 0.1667, 0.5, 0.5046], ["Si", 0.3333, 0.8333, 0.5046], ["Si", 0.1667, 1.0, 0.5046], ["Si", 0.3333, 0.3333, 0.5046], ["Si", 0.5, 0.6667, 0.5046], ["Si", 0.5, 0.1667, 0.5046], ["Si", 0.6667, 0.5, 0.5046], ["Si", 0.8333, 0.8333, 0.5046], ["Si", 0.6667, 1.0, 0.5046], ["Si", 0.8333, 0.3333, 0.5046], ["Si", 0.0, 0.6667, 0.5046], ["Si", 0.0, 0.1667, 0.5046], ["C", 0.1667, 0.6667, 0.4904], ["C", 0.3333, 0.0, 0.4904], ["C", 0.1667, 0.1667, 0.4904], ["C", 0.3333, 0.5, 0.4904], ["C", 0.5, 0.8333, 0.4904], ["C", 0.5, 0.3333, 0.4904], ["C", 0.6667, 0.6667, 0.4904], ["C", 0.8333, 0.0, 0.4904], ["C", 0.6667, 0.1667, 0.4904], ["C", 0.8333, 0.5, 0.4904], ["C", 0.0, 0.8333, 0.4904], ["C", 0.0, 0.3333, 0.4904], ["Si", 0.1667, 0.6667, 0.4478], ["Si", 0.3333, 0.0, 0.4478], ["Si", 0.1667, 0.1667, 0.4478], ["Si", 0.3333, 0.5, 0.4478], ["Si", 0.5, 0.8333, 0.4478], ["Si", 0.5, 0.3333, 0.4478], ["Si", 0.6667, 0.6667, 0.4478], ["Si", 0.8333, 0.0, 0.4478], ["Si", 0.6667, 0.1667, 0.4478], ["Si", 0.8333, 0.5, 0.4478], ["Si", 0.0, 0.8333, 0.4478], ["Si", 0.0, 0.3333, 0.4478], ["C", 1.0, 0.5, 0.4338], ["C", 0.1667, 0.8333, 0.4338], ["C", 0.0, 0.0, 0.4338], ["C", 0.1667, 0.3333, 0.4338], ["C", 0.3333, 0.6667, 0.4338], ["C", 0.3333, 0.1667, 0.4338], ["C", 0.5, 0.5, 0.4338], ["C", 0.6667, 0.8333, 0.4338], ["C", 0.5, 1.0, 0.4338], ["C", 0.6667, 0.3333, 0.4338], ["C", 0.8333, 0.6667, 0.4338], ["C", 0.8333, 0.1667, 0.4338], ["Si", 1.0, 0.5, 0.391], ["Si", 0.1667, 0.8333, 0.391], ["Si", 0.0, 0.0, 0.391], ["Si", 0.1667, 0.3333, 0.391], ["Si", 0.3333, 0.6667, 0.391], ["Si", 0.3333, 0.1667, 0.391], ["Si", 0.5, 0.5, 0.391], ["Si", 0.6667, 0.8333, 0.391], ["Si", 0.5, 1.0, 0.391], ["Si", 0.6667, 0.3333, 0.391], ["Si", 0.8333, 0.6667, 0.391], ["Si", 0.8333, 0.1667, 0.391], ["C", 0.1667, 0.6667, 0.3768], ["C", 0.3333, 0.0, 0.3768], ["C", 0.1667, 0.1667, 0.3768], ["C", 0.3333, 0.5, 0.3768], ["C", 0.5, 0.8333, 0.3768], ["C", 0.5, 0.3333, 0.3768], ["C", 0.6667, 0.6667, 0.3768], ["C", 0.8333, 0.0, 0.3768], ["C", 0.6667, 0.1667, 0.3768], ["C", 0.8333, 0.5, 0.3768], ["C", 0.0, 0.8333, 0.3768], ["C", 0.0, 0.3333, 0.3768], ["H", 0.1667, 0.6667, 0.3527], ["H", 0.3333, 0.0, 0.3527], ["H", 0.1667, 0.1667, 0.3527], ["H", 0.3333, 0.5, 0.3527], ["H", 0.5, 0.8333, 0.3527], ["H", 0.5, 0.3333, 0.3527], ["H", 0.6667, 0.6667, 0.3527], ["H", 0.8333, 0.0, 0.3527], ["H", 0.6667, 0.1667, 0.3527], ["H", 0.8333, 0.5, 0.3527], ["H", 0.0, 0.8333, 0.3527], ["H", 0.0, 0.3333, 0.3527], ["Si", 0.0032, 0.5027, 0.0002], ["Si", 0.1675, 0.8354, 0.9993], ["Si", 0.9981, 0.0003, 0.0002], ["Si", 0.1659, 0.334, 0.0006], ["Si", 0.3373, 0.6688, 0.0008], ["Si", 0.3303, 0.1681, 0.0006], ["Si", 0.4986, 0.501, 0.9991], ["Si", 0.6656, 0.8376, 0.9986], ["Si", 0.4979, 0.0036, 0.9993], ["Si", 0.6614, 0.3339, 0.0001], ["Si", 0.8314, 0.6662, 0.9993], ["Si", 0.8329, 0.172, 0.9997], ["C", 0.1687, 0.6701, 0.0138], ["C", 0.332, 0.0018, 0.0139], ["C", 0.1644, 0.1667, 0.0144], ["C", 0.3321, 0.5002, 0.0144], ["C", 0.5008, 0.8382, 0.0139], ["C", 0.4959, 0.3337, 0.0143], ["C", 0.6658, 0.6696, 0.0134], ["C", 0.8326, 0.0028, 0.0134], ["C", 0.664, 0.1673, 0.014], ["C", 0.8333, 0.5001, 0.0138], ["C", 0.0002, 0.8341, 0.0135], ["C", 0.0007, 0.3357, 0.0144], ["Si", 0.1669, 0.6673, 0.0567], ["Si", 0.3332, 0.0002, 0.0567], ["Si", 0.1663, 0.1667, 0.057], ["Si", 0.3331, 0.4999, 0.0568], ["Si", 0.5006, 0.8346, 0.0566], ["Si", 0.4992, 0.3335, 0.0568], ["Si", 0.6665, 0.6673, 0.0562], ["Si", 0.833, 0.0002, 0.0564], ["Si", 0.666, 0.1664, 0.0566], ["Si", 0.8333, 0.5, 0.0565], ["Si", 0.0, 0.8333, 0.0565], ["Si", 0.0001, 0.3338, 0.0569], ["C", 0.1667, 0.5, 0.0709], ["C", 0.3333, 0.8333, 0.0709], ["C", 0.1667, 1.0, 0.0709], ["C", 0.3333, 0.3333, 0.0709], ["C", 0.5, 0.6667, 0.0709], ["C", 0.5, 0.1667, 0.0709], ["C", 0.6667, 0.5, 0.0709], ["C", 0.8333, 0.8333, 0.0709], ["C", 0.6667, 1.0, 0.0709], ["C", 0.8333, 0.3333, 0.0709], ["C", 0.0, 0.6667, 0.0709], ["C", 0.0, 0.1667, 0.0709], ["Si", 0.1667, 0.5, 0.1136], ["Si", 0.3333, 0.8333, 0.1136], ["Si", 0.1667, 1.0, 0.1136], ["Si", 0.3333, 0.3333, 0.1136], ["Si", 0.5, 0.6667, 0.1136], ["Si", 0.5, 0.1667, 0.1136], ["Si", 0.6667, 0.5, 0.1136], ["Si", 0.8333, 0.8333, 0.1136], ["Si", 0.6667, 1.0, 0.1136], ["Si", 0.8333, 0.3333, 0.1136], ["Si", 0.0, 0.6667, 0.1136], ["Si", 0.0, 0.1667, 0.1136], ["C", 0.1667, 0.6667, 0.1278], ["C", 0.3333, 0.0, 0.1278], ["C", 0.1667, 0.1667, 0.1278], ["C", 0.3333, 0.5, 0.1278], ["C", 0.5, 0.8333, 0.1278], ["C", 0.5, 0.3333, 0.1278], ["C", 0.6667, 0.6667, 0.1278], ["C", 0.8333, 0.0, 0.1278], ["C", 0.6667, 0.1667, 0.1278], ["C", 0.8333, 0.5, 0.1278], ["C", 0.0, 0.8333, 0.1278], ["C", 0.0, 0.3333, 0.1278], ["Si", 0.1667, 0.6667, 0.1704], ["Si", 0.3333, 0.0, 0.1704], ["Si", 0.1667, 0.1667, 0.1704], ["Si", 0.3333, 0.5, 0.1704], ["Si", 0.5, 0.8333, 0.1704], ["Si", 0.5, 0.3333, 0.1704], ["Si", 0.6667, 0.6667, 0.1704], ["Si", 0.8333, 0.0, 0.1704], ["Si", 0.6667, 0.1667, 0.1704], ["Si", 0.8333, 0.5, 0.1704], ["Si", 0.0, 0.8333, 0.1704], ["Si", 0.0, 0.3333, 0.1704], ["C", 1.0, 0.5, 0.1845], ["C", 0.1667, 0.8333, 0.1845], ["C", 0.0, 0.0, 0.1845], ["C", 0.1667, 0.3333, 0.1845], ["C", 0.3333, 0.6667, 0.1845], ["C", 0.3333, 0.1667, 0.1845], ["C", 0.5, 0.5, 0.1845], ["C", 0.6667, 0.8333, 0.1845], ["C", 0.5, 1.0, 0.1845], ["C", 0.6667, 0.3333, 0.1845], ["C", 0.8333, 0.6667, 0.1845], ["C", 0.8333, 0.1667, 0.1845], ["Si", 1.0, 0.5, 0.2272], ["Si", 0.1667, 0.8333, 0.2272], ["Si", 0.0, 0.0, 0.2272], ["Si", 0.1667, 0.3333, 0.2272], ["Si", 0.3333, 0.6667, 0.2272], ["Si", 0.3333, 0.1667, 0.2272], ["Si", 0.5, 0.5, 0.2272], ["Si", 0.6667, 0.8333, 0.2272], ["Si", 0.5, 1.0, 0.2272], ["Si", 0.6667, 0.3333, 0.2272], ["Si", 0.8333, 0.6667, 0.2272], ["Si", 0.8333, 0.1667, 0.2272], ["C", 0.1667, 0.6667, 0.2414], ["C", 0.3333, 0.0, 0.2414], ["C", 0.1667, 0.1667, 0.2414], ["C", 0.3333, 0.5, 0.2414], ["C", 0.5, 0.8333, 0.2414], ["C", 0.5, 0.3333, 0.2414], ["C", 0.6667, 0.6667, 0.2414], ["C", 0.8333, 0.0, 0.2414], ["C", 0.6667, 0.1667, 0.2414], ["C", 0.8333, 0.5, 0.2414], ["C", 0.0, 0.8333, 0.2414], ["C", 0.0, 0.3333, 0.2414], ["H", 0.1667, 0.6667, 0.2656], ["H", 0.3333, 0.0, 0.2656], ["H", 0.1667, 0.1667, 0.2656], ["H", 0.3333, 0.5, 0.2656], ["H", 0.5, 0.8333, 0.2656], ["H", 0.5, 0.3333, 0.2656], ["H", 0.6667, 0.6667, 0.2656], ["H", 0.8333, 0.0, 0.2656], ["H", 0.6667, 0.1667, 0.2656], ["H", 0.8333, 0.5, 0.2656], ["H", 0.0, 0.8333, 0.2656], ["H", 0.0, 0.3333, 0.2656], ["O", 0.8529, 0.536, 0.8259], ["O", 0.8109, 0.9315, 0.8224], ["Tm", 0.0675, 0.6487, 0.808], ["Tm", 0.8376, 0.3806, 0.6891], ["O", 0.2707, 0.3672, 0.7898], ["Tm", 0.1275, 0.3522, 0.748], ["O", 0.3118, 0.1525, 0.9625], ["O", 0.2832, 0.7869, 0.781], ["O", 0.6021, 0.3423, 0.8567], ["O", 0.677, 0.6804, 0.8512], ["O", 0.7466, 0.8059, 0.9089], ["O", 0.0676, 0.4388, 0.7904], ["O", 0.607, 0.6923, 0.7711], ["O", 0.8356, 0.1633, 0.6574], ["Tm", 0.6338, 0.98, 0.6837], ["O", 0.0184, 0.5072, 0.9629], ["O", 0.6744, 0.8468, 0.6533], ["O", 0.3395, 0.6769, 0.6551], ["O", 0.218, 0.2745, 0.7139], ["O", 0.7439, 0.2178, 0.9086], ["Tm", 0.1685, 0.753, 0.7403], ["Ta", 0.3445, 0.0253, 0.934], ["O", 0.9747, 0.1258, 0.9116], ["Tm", 0.725, 0.5988, 0.7524], ["Tm", 0.822, 0.3976, 0.9365], ["O", 0.4214, 0.9773, 0.8544], ["O", 0.5935, 0.5045, 0.7157], ["O", 0.0091, 0.2209, 0.8322], ["Ta", 0.158, 0.3971, 0.8236], ["O", 0.4648, 0.1482, 0.7864], ["Tm", 0.783, 0.5668, 0.8687], ["O", 0.7091, 0.3414, 0.7578], ["O", 0.4957, 0.5041, 0.656], ["O", 0.833, 0.1873, 0.9634], ["O", 0.6706, 0.337, 0.6571], ["Tm", 0.0359, 0.1844, 0.6832], ["Tm", 0.2081, 0.969, 0.8682], ["O", 0.961, 0.1209, 0.758], ["O", 0.1588, 0.7889, 0.8435], ["O", 0.4922, 0.5014, 0.9631], ["Tm", 0.6554, 0.6816, 0.6848], ["O", 0.5636, 0.4991, 0.8973], ["Tm", 0.4544, 0.9493, 0.8079], ["Ta", 0.7899, 0.8767, 0.8632], ["O", 0.0122, 0.6116, 0.7059], ["O", 0.1905, 0.0797, 0.7803], ["Tm", 0.199, 0.663, 0.9347], ["O", 0.5357, 0.4177, 0.7963], ["Tm", 0.9893, 0.7821, 0.6842], ["Tm", 0.6239, 0.1428, 0.8693], ["Tm", 0.5261, 0.6529, 0.9309], ["O", 0.9136, 0.5989, 0.9075], ["Tm", 0.685, 0.3447, 0.8073], ["Tm", 0.8334, 0.1035, 0.7973], ["Tm", 0.3269, 0.7417, 0.8644], ["O", 0.9635, 0.8727, 0.8718], ["Tm", 0.1759, 0.5455, 0.685], ["O", 0.0016, 0.0035, 0.9627], ["Ta", 0.5733, 0.1484, 0.7436], ["O", 0.6591, 0.8482, 0.9616], ["O", 0.1807, 0.8403, 0.9614], ["O", 0.4799, 0.011, 0.9611], ["O", 0.3573, 0.4347, 0.8469], ["O", 0.7024, 0.1683, 0.7127], ["O", 0.1713, 0.3533, 0.6551], ["O", 0.3349, 0.1701, 0.6567], ["O", 0.4893, 0.9995, 0.6549], ["O", 0.0009, 0.9937, 0.6573], ["Ta", 0.4287, 0.3437, 0.8761], ["O", 0.6089, 0.0096, 0.7689], ["O", 0.1497, 0.538, 0.8464], ["O", 0.65, 0.3326, 0.9641], ["O", 0.6915, 0.1589, 0.8228], ["O", 0.259, 0.5994, 0.7317], ["O", 0.1551, 0.0052, 0.9174], ["O", 0.3068, 0.1696, 0.8403], ["O", 0.3503, 0.6721, 0.9642], ["O", 0.8358, 0.6668, 0.963], ["O", 0.1742, 0.8412, 0.6555], ["O", 0.4305, 0.1582, 0.9009], ["Tm", 0.4738, 0.7724, 0.7489], ["Tm", 0.9341, 0.8049, 0.927], ["O", 0.2831, 0.8631, 0.9068], ["O", 0.5886, 0.8027, 0.7104], ["O", 0.3507, 0.647, 0.9045], ["O", 0.451, 0.754, 0.8253], ["Tm", 0.7583, 0.0343, 0.9272], ["Ta", 0.1332, 0.1717, 0.9341], ["Ta", 0.342, 0.2292, 0.7995], ["O", 0.843, 0.7792, 0.7195], ["O", 0.2729, 0.2861, 0.9035], ["O", 0.9846, 0.7311, 0.7692], ["O", 0.4519, 0.1883, 0.7188], ["Tm", 0.0107, 0.944, 0.7518], ["O", 0.1598, 0.3147, 0.9633], ["O", 0.1474, 0.9257, 0.7175], ["O", 0.4198, 0.9279, 0.7224], ["Tm", 0.5278, 0.612, 0.8146], ["Tm", 0.3351, 0.0059, 0.6864], ["Tm", 0.4177, 0.3395, 0.6918], ["O", 0.815, 0.6619, 0.6547], ["O", 0.6935, 0.9781, 0.8771], ["O", 0.0066, 0.3432, 0.7075], ["O", 0.9956, 0.4931, 0.6539]]}, "structure_after_r2scan": {"lattice_angstrom": [[9.228, 5.328, 0.0], [-9.228, 5.328, 0.0], [0.0, 0.0, 44.326]], "sites_fractional": [["Si", 0.9997, 0.4987, 0.6173], ["Si", 0.1695, 0.8326, 0.6178], ["Si", 0.9998, 0.9954, 0.6197], ["Si", 0.1693, 0.3378, 0.6176], ["Si", 0.3371, 0.6697, 0.6185], ["Si", 0.334, 0.1671, 0.6191], ["Si", 0.499, 0.5001, 0.6188], ["Si", 0.6687, 0.8348, 0.6165], ["Si", 0.4996, 0.0001, 0.6173], ["Si", 0.6669, 0.3328, 0.6204], ["Si", 0.83, 0.6633, 0.6174], ["Si", 0.8351, 0.1657, 0.6193], ["C", 0.1679, 0.6663, 0.6041], ["C", 0.3335, 0.0011, 0.604], ["C", 0.1664, 0.1664, 0.6055], ["C", 0.3352, 0.5019, 0.6039], ["C", 0.5015, 0.8351, 0.6035], ["C", 0.5006, 0.3333, 0.6052], ["C", 0.6653, 0.6657, 0.6037], ["C", 0.837, 0.0012, 0.6043], ["C", 0.6685, 0.1671, 0.6051], ["C", 0.8322, 0.4981, 0.6042], ["C", 0.0004, 0.831, 0.6046], ["C", 0.9998, 0.3319, 0.604], ["Si", 0.1669, 0.6665, 0.5615], ["Si", 0.3333, 0.0004, 0.5614], ["Si", 0.1664, 0.1664, 0.5621], ["Si", 0.3338, 0.5004, 0.5615], ["Si", 0.5, 0.8335, 0.5612], ["Si", 0.5002, 0.3333, 0.5621], ["Si", 0.666, 0.666, 0.5613], ["Si", 0.8345, 0.0008, 0.5616], ["Si", 0.6674, 0.167, 0.562], ["Si", 0.8327, 0.4993, 0.5616], ["Si", 0.0, 0.833, 0.5617], ["Si", 0.9995, 0.3325, 0.5615], ["C", 0.1667, 0.5, 0.5474], ["C", 0.3333, 0.8333, 0.5474], ["C", 0.1667, 1.0, 0.5474], ["C", 0.3333, 0.3333, 0.5474], ["C", 0.5, 0.6667, 0.5474], ["C", 0.5, 0.1667, 0.5474], ["C", 0.6667, 0.5, 0.5474], ["C", 0.8333, 0.8333, 0.5474], ["C", 0.6667, 1.0, 0.5474], ["C", 0.8333, 0.3333, 0.5474], ["C", 0.0, 0.6667, 0.5474], ["C", 0.0, 0.1667, 0.5474], ["Si", 0.1667, 0.5, 0.5046], ["Si", 0.3333, 0.8333, 0.5046], ["Si", 0.1667, 1.0, 0.5046], ["Si", 0.3333, 0.3333, 0.5046], ["Si", 0.5, 0.6667, 0.5046], ["Si", 0.5, 0.1667, 0.5046], ["Si", 0.6667, 0.5, 0.5046], ["Si", 0.8333, 0.8333, 0.5046], ["Si", 0.6667, 1.0, 0.5046], ["Si", 0.8333, 0.3333, 0.5046], ["Si", 0.0, 0.6667, 0.5046], ["Si", 0.0, 0.1667, 0.5046], ["C", 0.1667, 0.6667, 0.4904], ["C", 0.3333, 0.0, 0.4904], ["C", 0.1667, 0.1667, 0.4904], ["C", 0.3333, 0.5, 0.4904], ["C", 0.5, 0.8333, 0.4904], ["C", 0.5, 0.3333, 0.4904], ["C", 0.6667, 0.6667, 0.4904], ["C", 0.8333, 0.0, 0.4904], ["C", 0.6667, 0.1667, 0.4904], ["C", 0.8333, 0.5, 0.4904], ["C", 0.0, 0.8333, 0.4904], ["C", 0.0, 0.3333, 0.4904], ["Si", 0.1667, 0.6667, 0.4478], ["Si", 0.3333, 0.0, 0.4478], ["Si", 0.1667, 0.1667, 0.4478], ["Si", 0.3333, 0.5, 0.4478], ["Si", 0.5, 0.8333, 0.4478], ["Si", 0.5, 0.3333, 0.4478], ["Si", 0.6667, 0.6667, 0.4478], ["Si", 0.8333, 0.0, 0.4478], ["Si", 0.6667, 0.1667, 0.4478], ["Si", 0.8333, 0.5, 0.4478], ["Si", 0.0, 0.8333, 0.4478], ["Si", 0.0, 0.3333, 0.4478], ["C", 1.0, 0.5, 0.4338], ["C", 0.1667, 0.8333, 0.4338], ["C", 0.0, 0.0, 0.4338], ["C", 0.1667, 0.3333, 0.4338], ["C", 0.3333, 0.6667, 0.4338], ["C", 0.3333, 0.1667, 0.4338], ["C", 0.5, 0.5, 0.4338], ["C", 0.6667, 0.8333, 0.4338], ["C", 0.5, 1.0, 0.4338], ["C", 0.6667, 0.3333, 0.4338], ["C", 0.8333, 0.6667, 0.4338], ["C", 0.8333, 0.1667, 0.4338], ["Si", 1.0, 0.5, 0.391], ["Si", 0.1667, 0.8333, 0.391], ["Si", 0.0, 0.0, 0.391], ["Si", 0.1667, 0.3333, 0.391], ["Si", 0.3333, 0.6667, 0.391], ["Si", 0.3333, 0.1667, 0.391], ["Si", 0.5, 0.5, 0.391], ["Si", 0.6667, 0.8333, 0.391], ["Si", 0.5, 1.0, 0.391], ["Si", 0.6667, 0.3333, 0.391], ["Si", 0.8333, 0.6667, 0.391], ["Si", 0.8333, 0.1667, 0.391], ["C", 0.1667, 0.6667, 0.3768], ["C", 0.3333, 0.0, 0.3768], ["C", 0.1667, 0.1667, 0.3768], ["C", 0.3333, 0.5, 0.3768], ["C", 0.5, 0.8333, 0.3768], ["C", 0.5, 0.3333, 0.3768], ["C", 0.6667, 0.6667, 0.3768], ["C", 0.8333, 0.0, 0.3768], ["C", 0.6667, 0.1667, 0.3768], ["C", 0.8333, 0.5, 0.3768], ["C", 0.0, 0.8333, 0.3768], ["C", 0.0, 0.3333, 0.3768], ["H", 0.1667, 0.6667, 0.3527], ["H", 0.3333, 0.0, 0.3527], ["H", 0.1667, 0.1667, 0.3527], ["H", 0.3333, 0.5, 0.3527], ["H", 0.5, 0.8333, 0.3527], ["H", 0.5, 0.3333, 0.3527], ["H", 0.6667, 0.6667, 0.3527], ["H", 0.8333, 0.0, 0.3527], ["H", 0.6667, 0.1667, 0.3527], ["H", 0.8333, 0.5, 0.3527], ["H", 0.0, 0.8333, 0.3527], ["H", 0.0, 0.3333, 0.3527], ["Si", 0.0035, 0.5007, 0.0006], ["Si", 0.1671, 0.833, 0.9994], ["Si", 0.9977, 0.9984, 0.9998], ["Si", 0.1658, 0.3318, 0.0006], ["Si", 0.3369, 0.6665, 0.0007], ["Si", 0.3307, 0.1662, 0.0006], ["Si", 0.498, 0.4986, 0.9994], ["Si", 0.6648, 0.8351, 0.9987], ["Si", 0.4985, 0.0012, 0.9998], ["Si", 0.6611, 0.3317, 0.0002], ["Si", 0.8304, 0.6638, 0.9994], ["Si", 0.8329, 0.1706, 0.9999], ["C", 0.1689, 0.6685, 0.0139], ["C", 0.3319, 1.0, 0.0138], ["C", 0.1645, 0.1647, 0.0142], ["C", 0.3316, 0.4982, 0.0144], ["C", 0.5004, 0.8359, 0.0139], ["C", 0.4961, 0.332, 0.0143], ["C", 0.6653, 0.6676, 0.0135], ["C", 0.8325, 0.0012, 0.0131], ["C", 0.6643, 0.1658, 0.0141], ["C", 0.8331, 0.4983, 0.0138], ["C", 0.9998, 0.8325, 0.0132], ["C", 0.0009, 0.3337, 0.0144], ["Si", 0.167, 0.6671, 0.0567], ["Si", 0.3331, 0.9999, 0.0568], ["Si", 0.1663, 0.1663, 0.0569], ["Si", 0.3329, 0.4994, 0.0568], ["Si", 0.5004, 0.8341, 0.0566], ["Si", 0.4991, 0.333, 0.0568], ["Si", 0.6663, 0.667, 0.0562], ["Si", 0.833, 0.9999, 0.0563], ["Si", 0.666, 0.1661, 0.0566], ["Si", 0.8332, 0.4995, 0.0565], ["Si", 0.0, 0.8331, 0.0564], ["Si", 0.0002, 0.3333, 0.0569], ["C", 0.1667, 0.5, 0.0709], ["C", 0.3333, 0.8333, 0.0709], ["C", 0.1667, 1.0, 0.0709], ["C", 0.3333, 0.3333, 0.0709], ["C", 0.5, 0.6667, 0.0709], ["C", 0.5, 0.1667, 0.0709], ["C", 0.6667, 0.5, 0.0709], ["C", 0.8333, 0.8333, 0.0709], ["C", 0.6667, 1.0, 0.0709], ["C", 0.8333, 0.3333, 0.0709], ["C", 0.0, 0.6667, 0.0709], ["C", 0.0, 0.1667, 0.0709], ["Si", 0.1667, 0.5, 0.1136], ["Si", 0.3333, 0.8333, 0.1136], ["Si", 0.1667, 1.0, 0.1136], ["Si", 0.3333, 0.3333, 0.1136], ["Si", 0.5, 0.6667, 0.1136], ["Si", 0.5, 0.1667, 0.1136], ["Si", 0.6667, 0.5, 0.1136], ["Si", 0.8333, 0.8333, 0.1136], ["Si", 0.6667, 1.0, 0.1136], ["Si", 0.8333, 0.3333, 0.1136], ["Si", 0.0, 0.6667, 0.1136], ["Si", 0.0, 0.1667, 0.1136], ["C", 0.1667, 0.6667, 0.1278], ["C", 0.3333, 0.0, 0.1278], ["C", 0.1667, 0.1667, 0.1278], ["C", 0.3333, 0.5, 0.1278], ["C", 0.5, 0.8333, 0.1278], ["C", 0.5, 0.3333, 0.1278], ["C", 0.6667, 0.6667, 0.1278], ["C", 0.8333, 0.0, 0.1278], ["C", 0.6667, 0.1667, 0.1278], ["C", 0.8333, 0.5, 0.1278], ["C", 0.0, 0.8333, 0.1278], ["C", 0.0, 0.3333, 0.1278], ["Si", 0.1667, 0.6667, 0.1704], ["Si", 0.3333, 0.0, 0.1704], ["Si", 0.1667, 0.1667, 0.1704], ["Si", 0.3333, 0.5, 0.1704], ["Si", 0.5, 0.8333, 0.1704], ["Si", 0.5, 0.3333, 0.1704], ["Si", 0.6667, 0.6667, 0.1704], ["Si", 0.8333, 0.0, 0.1704], ["Si", 0.6667, 0.1667, 0.1704], ["Si", 0.8333, 0.5, 0.1704], ["Si", 0.0, 0.8333, 0.1704], ["Si", 0.0, 0.3333, 0.1704], ["C", 1.0, 0.5, 0.1845], ["C", 0.1667, 0.8333, 0.1845], ["C", 0.0, 0.0, 0.1845], ["C", 0.1667, 0.3333, 0.1845], ["C", 0.3333, 0.6667, 0.1845], ["C", 0.3333, 0.1667, 0.1845], ["C", 0.5, 0.5, 0.1845], ["C", 0.6667, 0.8333, 0.1845], ["C", 0.5, 1.0, 0.1845], ["C", 0.6667, 0.3333, 0.1845], ["C", 0.8333, 0.6667, 0.1845], ["C", 0.8333, 0.1667, 0.1845], ["Si", 1.0, 0.5, 0.2272], ["Si", 0.1667, 0.8333, 0.2272], ["Si", 0.0, 0.0, 0.2272], ["Si", 0.1667, 0.3333, 0.2272], ["Si", 0.3333, 0.6667, 0.2272], ["Si", 0.3333, 0.1667, 0.2272], ["Si", 0.5, 0.5, 0.2272], ["Si", 0.6667, 0.8333, 0.2272], ["Si", 0.5, 1.0, 0.2272], ["Si", 0.6667, 0.3333, 0.2272], ["Si", 0.8333, 0.6667, 0.2272], ["Si", 0.8333, 0.1667, 0.2272], ["C", 0.1667, 0.6667, 0.2414], ["C", 0.3333, 0.0, 0.2414], ["C", 0.1667, 0.1667, 0.2414], ["C", 0.3333, 0.5, 0.2414], ["C", 0.5, 0.8333, 0.2414], ["C", 0.5, 0.3333, 0.2414], ["C", 0.6667, 0.6667, 0.2414], ["C", 0.8333, 0.0, 0.2414], ["C", 0.6667, 0.1667, 0.2414], ["C", 0.8333, 0.5, 0.2414], ["C", 0.0, 0.8333, 0.2414], ["C", 0.0, 0.3333, 0.2414], ["H", 0.1667, 0.6667, 0.2656], ["H", 0.3333, 0.0, 0.2656], ["H", 0.1667, 0.1667, 0.2656], ["H", 0.3333, 0.5, 0.2656], ["H", 0.5, 0.8333, 0.2656], ["H", 0.5, 0.3333, 0.2656], ["H", 0.6667, 0.6667, 0.2656], ["H", 0.8333, 0.0, 0.2656], ["H", 0.6667, 0.1667, 0.2656], ["H", 0.8333, 0.5, 0.2656], ["H", 0.0, 0.8333, 0.2656], ["H", 0.0, 0.3333, 0.2656], ["O", 0.8615, 0.5282, 0.8256], ["O", 0.81, 0.9176, 0.8226], ["Tm", 0.0778, 0.6351, 0.8088], ["Tm", 0.8396, 0.3709, 0.6889], ["O", 0.2788, 0.3566, 0.7899], ["Tm", 0.1351, 0.3451, 0.7478], ["O", 0.3117, 0.1482, 0.9623], ["O", 0.2886, 0.7756, 0.7817], ["O", 0.6152, 0.3359, 0.8568], ["O", 0.685, 0.6701, 0.8522], ["O", 0.7572, 0.8016, 0.9096], ["O", 0.0682, 0.4185, 0.7912], ["O", 0.6155, 0.678, 0.7706], ["O", 0.8386, 0.162, 0.6575], ["Tm", 0.6365, 0.9745, 0.6831], ["O", 0.0198, 0.5037, 0.9635], ["O", 0.6744, 0.8408, 0.6531], ["O", 0.3415, 0.6752, 0.655], ["O", 0.2278, 0.272, 0.7134], ["O", 0.7493, 0.2074, 0.9085], ["Tm", 0.1782, 0.7454, 0.7404], ["Ta", 0.3476, 0.0196, 0.9344], ["O", 0.9861, 0.1284, 0.9109], ["Tm", 0.7385, 0.5868, 0.7518], ["Tm", 0.8236, 0.3832, 0.9377], ["O", 0.4247, 0.9642, 0.8537], ["O", 0.6109, 0.4972, 0.7143], ["O", 0.0198, 0.2044, 0.8331], ["Ta", 0.1665, 0.3815, 0.824], ["O", 0.473, 0.1367, 0.786], ["Tm", 0.8005, 0.5638, 0.8691], ["O", 0.7164, 0.3332, 0.7577], ["O", 0.4983, 0.5023, 0.6561], ["O", 0.8335, 0.1863, 0.9633], ["O", 0.6706, 0.333, 0.6573], ["Tm", 0.0426, 0.1786, 0.6829], ["Tm", 0.215, 0.9582, 0.8686], ["O", 0.9715, 0.1127, 0.7583], ["O", 0.1583, 0.7685, 0.8458], ["O", 0.4914, 0.4957, 0.9634], ["Tm", 0.6627, 0.6779, 0.6844], ["O", 0.5771, 0.4918, 0.898], ["Tm", 0.4654, 0.9382, 0.8077], ["Ta", 0.7945, 0.866, 0.864], ["O", 0.0184, 0.603, 0.7066], ["O", 0.1983, 0.0677, 0.7805], ["Tm", 0.196, 0.6543, 0.9341], ["O", 0.5429, 0.4054, 0.7965], ["Tm", 0.9947, 0.7715, 0.684], ["Tm", 0.6263, 0.1315, 0.8698], ["Tm", 0.5296, 0.648, 0.9316], ["O", 0.9302, 0.5932, 0.9085], ["Tm", 0.6943, 0.3352, 0.8076], ["Tm", 0.8443, 0.0957, 0.7979], ["Tm", 0.3344, 0.7301, 0.8645], ["O", 0.9675, 0.8591, 0.8718], ["Tm", 0.1801, 0.537, 0.6845], ["O", 0.0006, 0.9998, 0.9619], ["Ta", 0.5789, 0.1382, 0.7435], ["O", 0.6587, 0.8437, 0.9616], ["O", 0.1792, 0.8363, 0.961], ["O", 0.4813, 0.0064, 0.9615], ["O", 0.3692, 0.4243, 0.847], ["O", 0.7094, 0.16, 0.7129], ["O", 0.1727, 0.3504, 0.655], ["O", 0.3352, 0.1651, 0.6567], ["O", 0.4929, 0.9976, 0.6546], ["O", 0.0005, 0.9864, 0.6572], ["Ta", 0.4412, 0.3364, 0.877], ["O", 0.6183, 0.9989, 0.7689], ["O", 0.1606, 0.5258, 0.846], ["O", 0.6492, 0.3264, 0.964], ["O", 0.6998, 0.1486, 0.8231], ["O", 0.2679, 0.5911, 0.7316], ["O", 0.1615, 0.0024, 0.917], ["O", 0.3171, 0.1593, 0.8404], ["O", 0.3492, 0.6685, 0.964], ["O", 0.8334, 0.6624, 0.9631], ["O", 0.1782, 0.8388, 0.6552], ["O", 0.4372, 0.1502, 0.9002], ["Tm", 0.4861, 0.7632, 0.749], ["Tm", 0.9456, 0.7994, 0.9282], ["O", 0.2904, 0.8581, 0.907], ["O", 0.6013, 0.8018, 0.7107], ["O", 0.3514, 0.6356, 0.905], ["O", 0.4579, 0.7406, 0.8247], ["Tm", 0.7699, 0.0288, 0.9279], ["Ta", 0.1421, 0.1707, 0.9342], ["Ta", 0.3506, 0.2176, 0.7996], ["O", 0.8503, 0.7708, 0.7195], ["O", 0.2857, 0.2854, 0.9043], ["O", 0.9922, 0.72, 0.7692], ["O", 0.4619, 0.1834, 0.7184], ["Tm", 0.0168, 0.9333, 0.752], ["O", 0.1606, 0.3113, 0.9631], ["O", 0.1532, 0.9171, 0.7175], ["O", 0.4281, 0.9232, 0.7225], ["Tm", 0.5401, 0.6021, 0.8148], ["Tm", 0.3394, 0.001, 0.686], ["Tm", 0.4284, 0.3352, 0.6911], ["O", 0.8192, 0.6601, 0.6545], ["O", 0.6926, 0.9631, 0.878], ["O", 0.0113, 0.335, 0.7078], ["O", 0.9982, 0.4917, 0.6541]]}, "definitions": "The barrier for holes is the channel's valence edge less the insulator's, and that for electrons is the insulator's conduction edge less the channel's. By our own rule, the glass's valence edge passes over one filled level for every 20 anions, which in oxides usually puts it 0.2 to 0.7 eV under the highest, and with nitrogen can put it further. Its conduction edge passes over up to as many empty levels that are spread over fewer than ten atoms.", "run_times": ["r²SCAN and HSE06 on the channel's crystal in our DFT code (8 atoms): 8 s on 16 vCPUs (Intel Xeon).", "melt, quench and vibrations of the glass with PET-MAD, 6 runs (97 atoms): 732 to 1,465 s each on 4 vCPUs (AMD EPYC, Intel Xeon).", "r²SCAN relaxation of the glass in our DFT code, 6 runs (97 atoms): 130 to 481 s each on 16 vCPUs (AMD EPYC, Intel Xeon).", "levels of the glass in our DFT code, once with HSE06 and twice with dielectric-dependent PBE0, 6 runs (97 atoms): 181 to 296 s each on 16 vCPUs (AMD EPYC).", "melt and quench of the insulator on the channel with PET-MAD, 10 runs (272 atoms): 606 to 1,728 s each on 16 vCPUs (AMD EPYC, Intel Xeon).", "r²SCAN relaxation of the stack in our DFT code, 10 runs (368 atoms): 291 to 757 s each on 16 vCPUs (Intel Xeon)."]}